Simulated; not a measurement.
{"material": "amorphous SiO₂/largely crystalline HfO₂ with an oxide layer of 75% Ba and 25% Ga", "family": "dipole layers between amorphous silica and largely crystalline hafnia", "design": {"dopant": "Ba", "codopant": "Ga", "share": 25}, "added_cations_1e14_per_cm2": {"Ba": 5.44, "Ga": 1.81}, "method": "Learned potentials made this structure. NEP89 quenched the two films, and PET-MAD relaxed them, and then, with every mass set to 25 u, melted the middle of the stack at 5000 K, held it at 3200 K for 4.5 ps, cooled it to 1400 K in 9 ps and then to 100 K, and relaxed it. r²SCAN at 500 eV (PAW, Γ point, dipole correction) then relaxed it for up to 12 steps, towards 0.12 eV/Å. Atoms tagged 0 stayed where the potentials put them, and those tagged 2 moved as one body. The undoped stacks' and crystalline oxides' values were calculated beforehand in the DFT code, with the same PAW files. A threshold shift is the vacuum step of a blank, which is the same stack with a layer of HfO₂, less this stack's.", "check_against_measurements": "This method missed its check: for six elements, differences between mean shifts were 0.32 V off, where 0.25 was allowed and predicting no change gives 0.44. That supports a large change's direction, and not its size. The other quantities are unchecked. No measured shift was compared for Ba. No measured shift was compared for Ga.", "limits": "There is no silicon channel, gate metal or fixed charge, and the layer was put at the interface by hand. The potentials have no explicit long-range electrostatics. PET-MAD's energies favour large dipoles more than r²SCAN's do, so it probably exaggerates differences between layers. The slab's free faces can set its gap. The melt's height is fixed by an assumed volume for each oxide, which the added thickness mostly repeats.", "note": "This is one small glass. Its step scatters from glass to glass by 0.6 to 1.2 V, depending on the layer, so only the mean of many is a prediction. A state's shares are as the DFT code divides it among the atoms, and another division would give other shares.", "zero_of_the_shifts": "The blank only adds HfO₂ to HfO₂, which should shift nothing, yet its vacuum step lies 0.26 ± 0.05 V from that of the stack with no layer, for an unknown cause. So the zero of these shifts is unsure by about that much, and those from the blank were mostly more negative than the measured ones.", "threshold_shift_of_all_cells_V": {"mean": -0.986, "standard_error": 0.088, "cells": 128, "mean_from_the_stack_with_no_layer": -0.721}, "r2SCAN": {"vacuum_step_hafnia_less_silica_eV": -0.473, "slab_gap_eV": 4.169, "highest_filled_state_shares": {"O": 0.93, "Si": 0.0, "Hf": 0.02, "Ba": 0.03, "Ga": 0.02}, "lowest_empty_state_shares": {"O": 0.55, "Si": 0.17, "Hf": 0.26, "Ba": 0.02, "Ga": 0.01}, "threshold_shift_V": -1.318, "largest_force_left_eV_per_angstrom": 0.096, "dopants": {"Ba": {"effective_coordination_number": 6.02, "oxygen_bond_angstrom": 2.733, "share_of_its_oxygens_on_Si": 0.62, "share_of_its_oxygens_on_Hf": 0.46}, "Ga": {"effective_coordination_number": 4.17, "oxygen_bond_angstrom": 1.874, "share_of_its_oxygens_on_Si": 0.0, "share_of_its_oxygens_on_Hf": 0.89}}, "Si_O_Si_bridges": 42, "oxygens_on_one_Si": 11, "O_O_bonds": 0}, "structure_from_the_learned_potentials": {"cell_angstrom": [10.5, 10.5, 29.0], "elements": "O O Si O Si O Si O O O O Si O Si O O Si O O O O O O Si O O O O Si O O O Si Si Si O O Si O O Si O Si O O Si Si O O Si O Si Si O Si Si O O O O O O O O O O O Si O O Si Si Hf O O Hf O Hf Hf O O O O O O Hf O Hf O O O O O Hf Hf O Hf Hf O O Hf Hf O O Hf Hf Hf O O Hf O Hf O O O O O O Hf Hf O O O Hf O Hf O O O O O O O O O O O O Hf O O O Hf Hf O O O O Ba O O Ba Ba O Ga Ba Ba Ba O Ga O", "tags": "11100011000100101010111111001111011110100100110001010000101110011011010122222211221222221121222212211121121121211122221212121121112111112112112111111111111111111", "positions_angstrom": [[7.089, 2.561, 10.229], [2.823, 4.285, 12.608], [0.611, 6.236, 10.638], [10.055, 2.446, 8.858], [4.059, 4.326, 5.908], [10.076, 6.903, 7.7], [3.194, 5.472, 11.662], [7.529, 0.846, 12.215], [9.13, 8.247, 5.822], [6.52, 6.773, 7.663], [8.006, 0.011, 5.754], [4.864, 9.442, 10.469], [5.602, 4.932, 5.843], [1.937, 6.441, 5.601], [1.1, 7.463, 9.655], [5.473, 0.71, 6.491], [6.17, 5.759, 12.018], [7.048, 4.171, 7.895], [7.154, 7.076, 12.001], [9.766, 10.467, 7.607], [8.987, 0.376, 10.056], [5.638, 8.147, 9.841], [3.71, 9.67, 9.294], [2.65, 0.296, 8.954], [4.864, 3.361, 9.229], [9.745, 6.654, 11.418], [3.003, 5.303, 5.063], [2.064, 6.485, 7.226], [8.844, 0.118, 11.619], [9.901, 5.876, 18.483], [2.142, 3.116, 9.226], [4.599, 6.231, 12.037], [3.913, 1.186, 6.335], [8.429, 7.599, 11.176], [6.42, 3.812, 9.439], [4.232, 9.233, 11.908], [1.782, 6.409, 11.769], [9.46, 9.825, 6.117], [6.486, 5.019, 10.572], [7.665, 1.368, 7.948], [1.809, 9.397, 5.858], [8.149, 7.714, 9.586], [6.841, 5.403, 6.84], [6.835, 9.361, 7.867], [8.854, 9.015, 11.826], [0.634, 3.192, 9.848], [6.793, 7.977, 8.722], [0.389, 10.054, 5.333], [3.007, 0.001, 5.625], [6.315, 1.531, 11.278], [3.948, 2.685, 5.616], [3.432, 4.074, 8.951], [1.074, 7.456, 8.061], [0.328, 6.162, 5.296], [9.141, 1.09, 8.623], [9.542, 6.713, 6.174], [1.879, 1.189, 13.236], [3.537, 4.511, 7.389], [5.8, 0.268, 10.366], [5.31, 2.178, 12.273], [0.359, 4.831, 9.904], [3.166, 1.264, 7.78], [1.465, 8.93, 7.421], [0.507, 2.699, 11.362], [3.282, 5.285, 10.017], [2.218, 7.992, 5.096], [10.032, 0.615, 12.582], [8.552, 8.284, 15.99], [8.254, 5.712, 6.06], [1.442, 0.408, 9.888], [6.946, 0.243, 6.997], [0.536, 1.962, 12.83], [9.887, 8.788, 23.5], [2.883, 2.29, 21.931], [8.132, 4.694, 23.927], [8.136, 0.88, 22.412], [9.881, 2.293, 21.928], [4.634, 0.88, 22.415], [4.58, 5.077, 18.52], [8.106, 0.952, 20.243], [2.884, 7.538, 21.915], [1.135, 9.932, 23.932], [6.251, 9.158, 18.158], [8.138, 9.937, 23.933], [9.885, 5.011, 22.112], [6.386, 8.789, 23.504], [6.384, 10.265, 22.123], [1.137, 6.126, 22.395], [4.661, 5.643, 16.369], [8.534, 3.363, 19.472], [4.632, 9.936, 23.938], [2.963, 6.51, 18.282], [9.89, 7.539, 21.912], [2.886, 3.544, 23.513], [6.384, 3.547, 23.508], [8.133, 2.251, 23.884], [2.871, 2.165, 19.539], [9.883, 3.545, 23.51], [9.886, 10.265, 22.116], [4.894, 0.534, 16.1], [4.386, 9.974, 17.817], [6.499, 5.341, 15.534], [4.636, 2.249, 23.888], [6.186, 4.13, 19.325], [8.032, 10.121, 18.262], [1.135, 0.879, 22.41], [9.986, 1.945, 19.656], [1.14, 6.287, 20.287], [1.135, 7.49, 23.871], [7.985, 5.079, 18.614], [1.135, 4.688, 23.928], [1.298, 5.058, 18.508], [2.964, 4.23, 19.503], [2.693, 7.353, 14.583], [6.385, 5.012, 22.107], [8.138, 7.496, 23.866], [6.38, 2.291, 21.928], [2.887, 5.009, 22.114], [2.736, 7.742, 19.86], [8.136, 6.129, 22.393], [3.464, 8.612, 16.819], [4.636, 4.693, 23.929], [8.066, 6.352, 20.268], [2.885, 8.787, 23.503], [0.824, 3.129, 18.693], [6.26, 7.78, 19.737], [1.131, 2.246, 23.885], [4.642, 6.374, 20.269], [1.022, 8.629, 19.247], [6.759, 1.388, 17.984], [6.387, 7.542, 21.914], [1.663, 5.35, 16.548], [9.737, 0.72, 18.108], [6.103, 3.248, 15.513], [8.155, 8.84, 19.886], [10.356, 2.899, 13.935], [4.638, 7.495, 23.866], [4.343, 8.909, 19.691], [6.561, 2.263, 19.829], [2.885, 10.263, 22.119], [8.091, 9.887, 16.046], [4.706, 1.407, 20.189], [4.635, 6.128, 22.393], [9.805, 7.575, 19.671], [6.46, 5.13, 13.489], [1.227, 1.157, 20.349], [8.012, 4.735, 16.626], [9.048, 8.293, 17.631], [1.663, 9.316, 12.204], [6.345, 6.392, 18.278], [2.845, 0.678, 18.182], [0.947, 9.708, 16.792], [3.792, 2.662, 14.117], [9.88, 8.003, 15.134], [5.466, 2.142, 16.819], [4.98, 8.694, 14.402], [0.482, 5.692, 14.333], [8.201, 1.814, 14.858], [7.276, 7.314, 15.544], [3.024, 6.71, 16.264], [4.283, 3.06, 17.852]]}, "structure_after_r2SCAN": {"cell_angstrom": [10.5, 10.5, 29.0], "elements": "O O Si O Si O Si O O O O Si O Si O O Si O O O O O O Si O O O O Si O O O Si Si Si O O Si O O Si O Si O O Si Si O O Si O Si Si O Si Si O O O O O O O O O O O Si O O Si Si Hf O O Hf O Hf Hf O O O O O O Hf O Hf O O O O O Hf Hf O Hf Hf O O Hf Hf O O Hf Hf Hf O O Hf O Hf O O O O O O Hf Hf O O O Hf O Hf O O O O O O O O O O O O Hf O O O Hf Hf O O O O Ba O O Ba Ba O Ga Ba Ba Ba O Ga O", "tags": "11100011000100101010111111001111011110100100110001010000101110011011010122222211221222221121222212211121121121211122221212121121112111112112112111111111111111111", "positions_angstrom": [[7.126, 2.556, 10.209], [2.817, 4.201, 12.573], [0.616, 6.214, 10.606], [10.055, 2.446, 8.858], [4.059, 4.326, 5.908], [10.076, 6.903, 7.7], [3.234, 5.383, 11.642], [7.652, 0.975, 12.246], [9.13, 8.247, 5.822], [6.52, 6.773, 7.663], [8.006, 0.011, 5.754], [4.933, 9.436, 10.485], [5.602, 4.932, 5.843], [1.937, 6.441, 5.601], [1.134, 7.444, 9.648], [5.473, 0.71, 6.491], [6.234, 5.66, 11.846], [7.048, 4.171, 7.895], [7.127, 7.045, 11.905], [9.766, 10.467, 7.607], [9.005, 0.364, 10.048], [5.606, 8.11, 9.797], [3.79, 9.788, 9.343], [2.668, 0.342, 9.0], [4.875, 3.253, 9.154], [9.761, 6.691, 11.364], [3.003, 5.303, 5.063], [2.064, 6.485, 7.226], [8.892, 0.138, 11.621], [10.481, 5.351, 17.768], [2.148, 3.108, 9.175], [4.664, 6.085, 12.05], [3.913, 1.186, 6.335], [8.431, 7.623, 11.154], [6.419, 3.744, 9.375], [4.322, 9.138, 11.909], [1.814, 6.309, 11.713], [9.46, 9.825, 6.117], [6.471, 5.046, 10.363], [7.665, 1.368, 7.948], [1.809, 9.397, 5.858], [8.164, 7.753, 9.564], [6.841, 5.403, 6.84], [6.835, 9.361, 7.867], [8.721, 9.042, 11.854], [0.655, 3.175, 9.812], [6.793, 7.977, 8.722], [0.389, 10.054, 5.333], [3.007, 0.001, 5.625], [6.385, 1.53, 11.294], [3.948, 2.685, 5.616], [3.466, 4.022, 8.93], [1.074, 7.456, 8.061], [0.328, 6.162, 5.296], [9.141, 1.09, 8.623], [9.542, 6.713, 6.174], [2.136, 0.99, 13.002], [3.537, 4.511, 7.389], [5.987, 0.17, 10.445], [5.246, 2.176, 12.124], [0.35, 4.808, 9.889], [3.166, 1.264, 7.78], [1.465, 8.93, 7.421], [0.594, 2.654, 11.312], [3.359, 5.224, 10.004], [2.218, 7.992, 5.096], [10.176, 0.531, 12.516], [9.149, 7.954, 15.291], [8.254, 5.712, 6.06], [1.401, 0.392, 9.848], [6.946, 0.243, 6.997], [0.797, 1.794, 12.686], [10.467, 8.186, 22.773], [3.463, 1.689, 21.204], [8.712, 4.093, 23.199], [8.715, 0.279, 21.684], [10.461, 1.691, 21.201], [5.214, 0.279, 21.687], [5.092, 4.485, 17.805], [8.683, 0.348, 19.518], [3.463, 6.937, 21.188], [1.715, 9.331, 23.205], [6.833, 8.544, 17.53], [8.718, 9.335, 23.205], [10.465, 4.41, 21.385], [6.965, 8.188, 22.777], [6.963, 9.664, 21.395], [1.716, 5.524, 21.667], [5.094, 5.216, 15.724], [9.08, 2.769, 18.777], [5.211, 9.334, 23.21], [3.466, 5.906, 17.648], [10.47, 6.937, 21.185], [3.465, 2.942, 22.786], [6.964, 2.946, 22.781], [8.712, 1.649, 23.156], [3.386, 1.646, 18.894], [10.463, 2.943, 22.783], [10.466, 9.664, 21.389], [5.316, -0.007, 15.589], [5.008, 9.574, 17.479], [7.05, 4.965, 15.117], [5.216, 1.647, 23.161], [6.732, 3.511, 18.503], [8.59, 9.548, 17.62], [1.715, 0.278, 21.683], [10.552, 1.36, 18.951], [1.719, 5.755, 19.579], [1.715, 6.888, 23.143], [8.589, 4.493, 17.909], [1.715, 4.087, 23.201], [1.854, 4.489, 17.859], [3.514, 3.695, 18.883], [2.907, 7.283, 14.384], [6.965, 4.41, 21.379], [8.718, 6.895, 23.138], [6.96, 1.69, 21.2], [3.466, 4.407, 21.387], [3.353, 7.239, 19.134], [8.715, 5.528, 21.665], [4.059, 8.116, 16.663], [5.216, 4.091, 23.201], [8.615, 5.757, 19.533], [3.464, 8.186, 22.775], [1.398, 2.556, 18.042], [6.871, 7.147, 19.028], [1.71, 1.644, 23.158], [5.271, 5.766, 19.508], [1.603, 8.118, 18.627], [7.22, 0.784, 17.335], [6.967, 6.94, 21.186], [2.249, 4.718, 15.909], [10.213, 0.284, 17.314], [6.6, 2.9, 15.151], [8.761, 8.232, 19.203], [10.804, 2.716, 13.892], [5.218, 6.894, 23.138], [5.024, 8.354, 19.249], [7.156, 1.707, 19.141], [3.465, 9.662, 21.392], [8.443, 9.426, 15.462], [5.28, 0.779, 19.414], [5.215, 5.526, 21.666], [10.426, 7.029, 18.978], [6.748, 4.855, 13.134], [1.76, 0.556, 19.642], [8.741, 4.21, 15.922], [9.732, 7.859, 16.9], [1.75, 9.03, 12.351], [6.967, 5.754, 17.418], [3.341, 0.164, 17.58], [1.661, 9.221, 16.184], [3.852, 2.627, 14.115], [10.442, 7.94, 14.349], [5.916, 1.601, 16.196], [5.553, 8.436, 14.074], [0.596, 5.3, 14.097], [8.888, 1.566, 14.98], [8.028, 6.812, 14.908], [3.491, 6.255, 15.729], [4.647, 2.514, 17.14]]}, "run_times": ["melt and quench of 2 cells with the learned potential PET-MAD, 64 runs (161 atoms): 2,061 to 5,702 s each on 4 vCPUs (AMD EPYC, Intel Xeon).", "r²SCAN relaxation, 128 runs (161 atoms): 118 to 1,322 s each on 16 vCPUs (AMD EPYC, Intel Xeon).", "HSE06 single point, 4 runs (161 atoms): 533 to 965 s each on 16 vCPUs (AMD EPYC, Intel Xeon)."]}